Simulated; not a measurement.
{"formula": "Ca2HfZrN4", "space_group": "P2/m", "property": "Seebeck coefficient against doping and temperature", "of": {"carriers": "electrons"}, "method": {"name": "Boltzmann equation at a constant relaxation time, on r²SCAN's bands with spin–orbit coupling", "program": "The DFT code and BoltzTraP2 26.3.1", "known_error": "In our tests on 18 doped crystals with gaps under 1 eV in r²SCAN, it missed 76 measured coefficients by 24 μV/K in the median, and nine in ten by under 100."}, "notes": ["BoltzTraP2 interpolated the bands from 445 k-points that symmetry leaves distinct, and misses further points near the edges by about 1 meV.", "Each mass is that of one parabolic band with as many electrons and the same conductivity or Seebeck coefficient. Those are of the electrons alone, and count the undoped crystal's own among them.", "The values without an axis are for grains of all orientations side by side. In so low a symmetry the axes are the conductivity's principal ones, which are found anew at each doping and temperature.", "While one sign of carrier conducts, the coefficient depends on how the relaxation time changes with energy, and not on its length. The second set of values has scattering in proportion to the density of states, which in doped crystals missed measurements by more, nearly always falling short, and sometimes had the wrong sign.", "The highest power factor is sought among the dopings of 10¹⁷ to 10²¹ per cm³ that give the coefficient the carriers' own sign, and leave the Fermi level within 0.5 eV of the gap.", "Doping only moves the Fermi level in the static crystal's bands, which is crude at 10²¹ per cm³. Phonon drag and polarons are left out, and whether the crystal can be so doped or so heated isn't calculated."], "caution": "Some of these results are doubtful; see the notes after them.", "values": {"net_doping_per_cm3": [1e+18, 1e+19, 1e+20, 1e+21], "seebeck_coefficient_microvolt_per_K": {"300 K": [-467, -275, -109, -28], "600 K": [-563, -366, -181, -55], "900 K": [-475, -418, -229, -81]}, "seebeck_coefficient_with_scattering_by_density_of_states_microvolt_per_K": {"300 K": [-385, -205, -73, -13], "600 K": [-500, -306, -133, -27], "900 K": [-434, -360, -177, -44]}, "seebeck_coefficient_by_axis_microvolt_per_K": {"best conducting": {"300 K": [-460, -268, -108, -27], "600 K": [-559, -363, -179, -54], "900 K": [-459, -416, -228, -80]}, "second": {"300 K": [-472, -278, -110, -27], "600 K": [-564, -368, -181, -54], "900 K": [-454, -419, -230, -80]}, "third": {"300 K": [-472, -278, -110, -28], "600 K": [-565, -368, -182, -55], "900 K": [-517, -420, -230, -82]}}, "conductivity_over_relaxation_time_1e18_per_ohm_m_s": {"300 K": [0.084, 0.84, 8.3, 70], "600 K": [0.082, 0.82, 8.0, 69], "900 K": [0.11, 0.79, 7.8, 68]}, "conductivity_over_relaxation_time_by_axis_1e18_per_ohm_m_s": {"best conducting": {"300 K": [0.092, 0.91, 8.6, 71], "600 K": [0.086, 0.86, 8.3, 71], "900 K": [0.11, 0.82, 8.0, 69]}, "second": {"300 K": [0.081, 0.82, 8.2, 70], "600 K": [0.081, 0.81, 8.0, 69], "900 K": [0.11, 0.79, 7.8, 68]}, "third": {"300 K": [0.079, 0.79, 8.0, 69], "600 K": [0.079, 0.79, 7.8, 68], "900 K": [0.1, 0.77, 7.6, 67]}}, "undoped_seebeck_coefficient_microvolt_per_K": {"600 K": -249, "900 K": -204}, "undoped_seebeck_coefficient_with_scattering_by_density_of_states_microvolt_per_K": {"600 K": -201, "900 K": -210}, "undoped_seebeck_coefficient_by_axis_microvolt_per_K": {"best conducting": {"600 K": -180, "900 K": -156}, "second": {"600 K": -163, "900 K": -148}, "third": {"600 K": -450, "900 K": -335}}, "undoped_conductivity_over_relaxation_time_1e18_per_ohm_m_s": {"600 K": 0.0024, "900 K": 0.065}, "undoped_conductivity_over_relaxation_time_by_axis_1e18_per_ohm_m_s": {"best conducting": {"600 K": 0.0027, "900 K": 0.071}, "second": {"600 K": 0.0026, "900 K": 0.069}, "third": {"600 K": 0.002, "900 K": 0.055}}, "undoped_carriers_of_each_sign_per_cm3": {"600 K": 1.9e+16, "900 K": 5.4e+17}, "fermi_level_above_the_conduction_band_bottom_eV": {"300 K": [-0.06, 0.0, 0.1, 0.4], "600 K": [-0.2, -0.07, 0.07, 0.39], "900 K": [-0.33, -0.17, 0.03, 0.38]}, "conductivity_mass_in_electron_masses": {"300 K": [0.34, 0.34, 0.34, 0.4], "600 K": [0.34, 0.34, 0.35, 0.41], "900 K": [0.36, 0.36, 0.36, 0.41]}, "seebeck_mass_in_electron_masses": {"300 K": [0.82, 0.83, 0.86, 0.92], "600 K": [0.86, 0.86, 0.87, 0.93], "900 K": [0.88, 0.88, 0.88, 0.94]}, "highest_power_factor_over_relaxation_time_1e10_W_per_m_K2_s": {"300 K": 10, "600 K": 28, "900 K": 50}, "doping_at_that_power_factor_per_cm3": {"300 K": 8e+19, "600 K": 2e+20, "900 K": 4e+20}, "seebeck_coefficient_at_that_power_factor_microvolt_per_K": {"300 K": -125, "600 K": -133, "900 K": -137}, "gap_of_these_bands_eV": 0.8}, "structure": {"cell": {"a": 5.706, "b": 3.294, "c": 5.904, "beta": 108.8}, "sites": [["Ca", "1a", 0, 0, 0], ["Ca", "1e", 0.5, 0.5, 0], ["Hf", "1f", 0, 0.5, 0.5], ["Zr", "1g", 0.5, 0, 0.5], ["N", "2m", 0.236, 0, 0.7137], ["N", "2n", 0.26, 0.5, 0.2859]], "relaxed_in": "r²SCAN", "starting_structure": "a calculated one from the Alexandria database"}, "ground_state": {"method": "r²SCAN", "program": "dft", "energy_above_hull_meV_per_atom": 1, "magnetic_order": "none"}, "notes_on_the_results": {"notes": ["The undoped crystal's own electrons and holes change the coefficient by 10 μV/K or more up to 10¹⁸ per cm³ at 900 K, and the second set's often at heavier doping and lower temperature too. Those values hang on the gap, and on giving electrons and holes the same relaxation time. r²SCAN usually makes a gap too narrow. HSE06 gives these bands a gap of 1.37 eV.", "The bands have a gap of 0.80 eV, against a gap of 0.83 eV without spin–orbit coupling.", "Within 0.3 eV of their bottom, the conduction bands have minima at the zone-boundary point k = (0.5, 0.5, −0.5) (one valley), at Γ (one valley, 0.01 eV higher) and at the zone-boundary point k = (0.5, 0.5, −0.5) (one valley, 0.03 eV higher). Here k is in the reciprocal axes of the conventional cell. Valleys with a barrier of under 15 meV between them count as one.", "The undoped values hang on the gap, and the coefficient above all on the assumption that electrons and holes have the same relaxation time. At 600 K they hold only for a perfect crystal, since a real one's defects can outnumber so few carriers. At 300 K the gap is too wide for the sums to give them.", "The remaining notes are on the crystal's structure and ground state.", "At its size, the gap in r²SCAN is typically 20 to 40% too narrow, by our tests, and can be under half the real one."]}, "run_times": {"this_property": ["r²SCAN+SOC single point with band energies, 3 runs (8 atoms, 168 k-points): from 19 s (bands at 113 k-points) to 23 s (bands at 206 k-points) on 16 vCPUs (AMD EPYC), summing to 62 s.", "BoltzTraP2, band interpolation and Boltzmann transport (8 atoms, 7 bands, 445 irreducible k-points): 9 s on 4 vCPUs (Intel Xeon).", "BoltzTraP2, band interpolation and search for valleys (8 atoms, 7 bands, 445 irreducible k-points): 6 s on 4 vCPUs (Intel Xeon).", "Together these used 18 vCPU-minutes."]}}